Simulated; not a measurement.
{"material": "amorphous SiO₂/largely crystalline HfO₂ with an oxide layer of Ag, at 10.9×10¹⁴ cations/cm²", "family": "thinner and thicker dipole layers between amorphous silica and largely crystalline hafnia", "design": {"dopant": "Ag", "codopant": null, "share": 50, "cations": 12}, "added_cations_1e14_per_cm2": {"Ag": 10.88}, "method": "Learned potentials made this structure. NEP89 quenched the two films, and PET-MAD relaxed them, and then, with every mass set to 25 u, melted the middle of the stack at 5000 K, held it at 3200 K for 4.5 ps, cooled it to 1400 K in 9 ps and then to 100 K, and relaxed it. r²SCAN at 500 eV (PAW, Γ point, dipole correction) then relaxed it for up to 12 steps, towards 0.12 eV/Å. Atoms tagged 0 stayed where the potentials put them, and those tagged 2 moved as one body. The undoped stacks' and crystalline oxides' values were calculated beforehand in the DFT code, with the same PAW files. A threshold shift is the vacuum step of a blank, which is the same stack with a layer of HfO₂, less this stack's. The blank's layer has as many cations as this one. What HSE06 adds to the blank is taken from a blank with eight. No cell was tested for whether bonds still join the silica to the hafnia.", "check_against_measurements": "At this dose the method failed its check. With La, Al and Y, mean shifts from the blank were 0.37 V off, where predicting no shift gives 0.29, though the three came out in the measured order. From the stack with no layer, which wasn't the check's zero, they were 0.20 V off. The measured values were interpolated or scaled from other doses, and the other elements and quantities are unchecked at this one. No measured shift was compared for Ag.", "limits": "There is no silicon channel, gate metal or fixed charge, and the layer was put at the interface by hand. The potentials have no explicit long-range electrostatics. PET-MAD's energies favour large dipoles more than r²SCAN's do, so it probably exaggerates differences between layers. The slab's free faces can set its gap. The melt's height is fixed by an assumed volume for each oxide, which the added thickness mostly repeats.", "note": "This is one small glass. Its step scatters from glass to glass by 0.6 to 1.2 V, depending on the layer, so only the mean of many is a prediction. A state's shares are as the DFT code divides it among the atoms, and another division would give other shares.", "zero_of_the_shifts": "The blank only adds HfO₂ to HfO₂, which should shift nothing, yet its vacuum step lies 0.41 ± 0.05 V from that of the stack with no layer, for an unknown cause. So the zero of these shifts is unsure by about that much, and those from the blank were mostly more negative than the measured ones.", "threshold_shift_of_all_cells_V": {"mean": -1.134, "standard_error": 0.082, "cells": 111, "mean_from_the_stack_with_no_layer": -0.73}, "left_out_of_the_mean_because": "the gap was under 0.2 eV", "r2SCAN": {"vacuum_step_hafnia_less_silica_eV": -0.34, "slab_gap_eV": 0.083, "highest_filled_state_shares": {"Si": 0.01, "O": 0.63, "Hf": 0.03, "Ag": 0.33}, "lowest_empty_state_shares": {"Si": 0.01, "O": 0.55, "Hf": 0.02, "Ag": 0.42}, "threshold_shift_V": -1.265, "largest_force_left_eV_per_angstrom": 0.085, "dopants": {"Ag": {"effective_coordination_number": 2.62, "oxygen_bond_angstrom": 2.284, "share_of_its_oxygens_on_Si": 0.56, "share_of_its_oxygens_on_Hf": 0.52}}, "Si_O_Si_bridges": 43, "oxygens_on_one_Si": 10, "O_O_bonds": 0}, "structure_from_the_learned_potentials": {"cell_angstrom": [10.5, 10.5, 30.0], "elements": "Si Si Si O Si O Si O O O O Si Si Si Si O O Si O Si Si O O Si O Si O O Si O O Si O Si O Si Si O Si Si Si O O O O O O O O Si O O O O Si O O O O O O O O O O O O O O O O O O Hf Hf O O O O O O O O O Hf O O O O O O O O Hf O O O Hf O Hf O O Hf O Hf Hf Hf O O O Hf O O Hf Hf O O Hf O O Hf Hf O O O Hf Hf O O Hf Hf O Hf O O O O Hf Hf O O Hf O O O O Ag O Ag Ag Ag Ag Ag O O Ag Ag Ag O Ag Ag Ag", "tags": "101111000111011101011101101001101000010001110000010101001001000001010111211112112111222122212111221211221122222222112222112121111211212112121221111111111111111111", "positions_angstrom": [[2.783, 5.932, 11.767], [4.583, 10.281, 6.411], [5.665, 5.961, 11.402], [7.677, 10.263, 12.159], [0.544, 7.548, 13.561], [8.355, 3.925, 10.348], [7.96, 3.932, 8.797], [3.571, 0.845, 5.653], [2.392, 4.998, 7.915], [0.986, 3.376, 14.034], [5.77, 6.751, 9.988], [8.547, 6.415, 12.142], [2.43, 1.911, 6.17], [3.277, 1.021, 11.778], [5.33, 2.799, 10.716], [3.019, 0.749, 10.169], [4.439, 0.126, 8.014], [1.456, 3.27, 12.523], [9.932, 1.533, 7.67], [9.215, 3.638, 11.67], [7.91, 1.124, 11.412], [4.311, 6.349, 12.259], [4.771, 2.489, 9.192], [0.656, 10.201, 17.638], [6.612, 1.856, 10.838], [3.667, 1.329, 8.816], [2.928, 6.359, 10.182], [2.744, 3.464, 5.742], [8.448, 7.494, 6.968], [8.716, 5.682, 16.115], [3.626, 10.143, 12.481], [3.612, 7.319, 6.698], [2.589, 4.349, 12.026], [7.721, 10.218, 6.23], [0.664, 5.128, 6.05], [2.115, 6.365, 8.747], [6.062, 6.389, 8.437], [8.675, 2.255, 12.358], [2.249, 4.91, 6.29], [8.604, 1.15, 8.523], [9.87, 1.815, 6.066], [1.923, 1.702, 12.367], [0.226, 8.68, 10.387], [8.883, 6.728, 10.599], [9.361, 3.34, 5.728], [0.924, 1.578, 5.601], [7.606, 2.42, 8.338], [9.434, 7.773, 8.246], [8.337, 8.736, 5.928], [10.054, 7.442, 9.686], [4.711, 6.505, 7.577], [4.353, 2.223, 11.862], [7.852, 10.403, 7.842], [9.45, 7.377, 13.079], [9.651, 4.77, 6.472], [9.295, 4.494, 8.045], [0.615, 6.273, 9.303], [6.132, 10.405, 5.884], [3.072, 6.178, 5.642], [8.96, 4.908, 12.629], [4.128, 8.732, 6.112], [7.008, 7.414, 7.662], [8.808, 6.131, 6.138], [6.715, 4.896, 8.426], [2.352, 7.602, 7.708], [0.925, 9.09, 13.495], [8.712, 0.802, 5.486], [1.603, 6.688, 12.596], [2.51, 1.845, 7.797], [8.901, 0.916, 10.094], [6.92, 6.454, 12.32], [0.281, 3.476, 11.4], [8.696, 1.718, 24.44], [3.197, 7.012, 20.468], [5.769, 8.494, 19.21], [4.133, 3.394, 18.733], [7.398, 0.837, 19.152], [8.666, 3.468, 22.486], [8.683, 9.25, 15.973], [5.851, 1.129, 17.029], [1.012, 8.704, 24.514], [4.622, 8.593, 20.921], [2.112, 5.36, 20.441], [6.663, 9.052, 17.538], [4.821, 5.206, 22.97], [8.7, 8.71, 24.45], [8.664, 10.457, 22.494], [9.359, 7.164, 18.452], [5.941, 3.459, 22.674], [3.451, 1.71, 24.452], [8.669, 6.968, 22.484], [4.722, 1.789, 20.811], [0.696, 6.962, 22.684], [9.932, 3.514, 20.018], [6.063, 5.22, 16.949], [7.403, 8.891, 20.329], [3.452, 8.701, 24.44], [7.41, 6.959, 24.066], [9.665, 5.34, 20.83], [10.076, 5.214, 22.971], [6.736, 3.515, 18.795], [4.627, 5.148, 20.819], [7.405, 3.463, 24.066], [3.417, 6.939, 22.492], [5.434, 5.1, 18.907], [2.986, 10.397, 20.307], [10.076, 8.709, 22.983], [3.411, 10.463, 22.495], [3.412, 3.45, 22.486], [3.45, 5.197, 24.446], [10.077, 1.711, 22.978], [1.01, 1.712, 24.508], [1.007, 5.212, 24.504], [7.408, 10.461, 24.074], [8.846, 10.394, 20.314], [9.26, 3.977, 18.287], [0.689, 3.461, 22.688], [2.161, 10.457, 24.084], [6.261, 8.707, 24.498], [0.69, 10.459, 22.7], [5.532, 1.777, 18.953], [2.952, 3.392, 20.401], [6.256, 5.21, 24.495], [9.636, 10.416, 18.327], [8.697, 5.218, 24.437], [9.571, 7.546, 16.518], [7.783, 4.046, 17.017], [8.162, 2.179, 16.311], [9.847, 8.709, 20.849], [2.16, 6.953, 24.077], [8.584, 7.12, 20.324], [4.606, 10.31, 19.015], [4.82, 1.711, 22.976], [2.075, 8.592, 20.352], [6.258, 1.716, 24.499], [9.72, 1.662, 20.814], [6.8, 6.531, 19.55], [4.828, 8.705, 22.973], [7.714, 0.292, 17.168], [5.936, 10.46, 22.69], [0.536, 6.988, 15.088], [2.16, 3.457, 24.075], [5.942, 6.956, 22.675], [1.196, 3.437, 19.231], [5.612, 4.36, 11.063], [2.152, 1.632, 20.804], [9.779, 1.726, 14.736], [1.846, 0.121, 18.603], [4.256, 8.64, 13.988], [2.274, 8.944, 11.053], [8.207, 9.767, 14.058], [2.646, 8.03, 16.15], [10.207, 4.594, 15.1], [0.744, 8.624, 17.174], [0.729, 0.655, 16.29], [0.951, 2.605, 17.258], [0.744, 6.254, 19.049], [4.621, 9.896, 16.397], [4.325, 6.98, 18.724], [5.248, 7.113, 16.097], [10.266, 10.247, 12.014], [2.217, 10.467, 14.756]]}, "structure_after_r2SCAN": {"cell_angstrom": [10.5, 10.5, 30.0], "elements": "Si Si Si O Si O Si O O O O Si Si Si Si O O Si O Si Si O O Si O Si O O Si O O Si O Si O Si Si O Si Si Si O O O O O O O O Si O O O O Si O O O O O O O O O O O O O O O O O O Hf Hf O O O O O O O O O Hf O O O O O O O O Hf O O O Hf O Hf O O Hf O Hf Hf Hf O O O Hf O O Hf Hf O O Hf O O Hf Hf O O O Hf Hf O O Hf Hf O Hf O O O O Hf Hf O O Hf O O O O Ag O Ag Ag Ag Ag Ag O O Ag Ag Ag O Ag Ag Ag", "tags": "101111000111011101011101101001101000010001110000010101001001000001010111211112112111222122212111221211221122222222112222112121111211212112121221111111111111111111", "positions_angstrom": [[2.823, 5.938, 11.709], [4.583, 10.281, 6.411], [5.691, 5.968, 11.397], [7.623, 10.262, 12.125], [0.608, 7.558, 13.482], [8.346, 3.939, 10.352], [7.96, 3.932, 8.797], [3.571, 0.845, 5.653], [2.392, 4.998, 7.915], [1.161, 3.396, 13.99], [5.793, 6.763, 9.99], [8.57, 6.409, 12.158], [2.43, 1.911, 6.17], [3.28, 1.035, 11.771], [5.33, 2.808, 10.715], [3.075, 0.694, 10.173], [4.439, 0.126, 8.014], [1.497, 3.303, 12.444], [9.932, 1.533, 7.67], [9.206, 3.647, 11.668], [7.902, 1.128, 11.402], [4.331, 6.368, 12.242], [4.771, 2.489, 9.192], [0.797, 10.264, 17.482], [6.622, 1.883, 10.829], [3.667, 1.329, 8.816], [2.976, 6.39, 10.142], [2.744, 3.464, 5.742], [8.448, 7.494, 6.968], [8.915, 5.714, 16.02], [3.572, 10.188, 12.575], [3.612, 7.319, 6.698], [2.634, 4.349, 11.906], [7.721, 10.218, 6.23], [0.664, 5.128, 6.05], [2.115, 6.365, 8.747], [6.062, 6.389, 8.437], [8.691, 2.25, 12.349], [2.249, 4.91, 6.29], [8.604, 1.15, 8.523], [9.87, 1.815, 6.066], [1.893, 1.726, 12.241], [0.223, 8.702, 10.364], [8.91, 6.724, 10.619], [9.361, 3.34, 5.728], [0.924, 1.578, 5.601], [7.606, 2.42, 8.338], [9.434, 7.773, 8.246], [8.337, 8.736, 5.928], [10.057, 7.447, 9.684], [4.711, 6.505, 7.577], [4.37, 2.216, 11.87], [7.852, 10.403, 7.842], [9.489, 7.359, 13.101], [9.651, 4.77, 6.472], [9.295, 4.494, 8.045], [0.627, 6.278, 9.327], [6.132, 10.405, 5.884], [3.072, 6.178, 5.642], [8.948, 4.897, 12.654], [4.128, 8.732, 6.112], [7.008, 7.414, 7.662], [8.808, 6.131, 6.138], [6.715, 4.896, 8.426], [2.352, 7.602, 7.708], [0.966, 9.1, 13.376], [8.712, 0.802, 5.486], [1.618, 6.673, 12.506], [2.51, 1.845, 7.797], [8.905, 0.918, 10.094], [6.941, 6.457, 12.326], [0.274, 3.53, 11.388], [8.795, 1.835, 24.251], [3.292, 7.118, 20.273], [5.878, 8.599, 19.036], [4.28, 3.517, 18.533], [7.498, 0.907, 18.952], [8.765, 3.586, 22.296], [8.81, 9.286, 15.884], [5.989, 1.294, 16.828], [1.11, 8.821, 24.324], [4.717, 8.729, 20.704], [2.217, 5.455, 20.179], [6.602, 9.161, 17.248], [4.919, 5.323, 22.78], [8.798, 8.827, 24.26], [8.762, 10.574, 22.304], [9.513, 7.226, 18.302], [6.039, 3.576, 22.484], [3.549, 1.828, 24.262], [8.768, 7.085, 22.295], [4.8, 1.91, 20.606], [0.795, 7.079, 22.495], [10.065, 3.608, 19.926], [6.252, 5.288, 16.776], [7.535, 8.992, 20.082], [3.55, 8.818, 24.251], [7.509, 7.076, 23.877], [9.793, 5.456, 20.64], [10.175, 5.331, 22.782], [6.885, 3.61, 18.639], [4.721, 5.244, 20.613], [7.503, 3.581, 23.877], [3.516, 7.057, 22.302], [5.591, 5.213, 18.72], [3.127, 10.475, 20.128], [10.175, 8.826, 22.793], [3.509, 10.58, 22.306], [3.51, 3.567, 22.297], [3.548, 5.314, 24.257], [10.176, 1.829, 22.789], [1.108, 1.829, 24.319], [1.106, 5.329, 24.314], [7.506, 10.578, 23.885], [8.965, 10.498, 20.139], [9.426, 3.985, 18.16], [0.787, 3.579, 22.498], [2.26, 10.574, 23.894], [6.36, 8.824, 24.308], [0.788, 10.576, 22.511], [5.65, 1.886, 18.755], [3.137, 3.537, 20.221], [6.354, 5.327, 24.306], [9.772, 10.538, 18.122], [8.796, 5.335, 24.247], [9.746, 7.602, 16.391], [7.943, 4.089, 16.876], [8.35, 2.213, 16.158], [9.961, 8.825, 20.649], [2.258, 7.07, 23.887], [8.716, 7.224, 20.166], [4.715, 10.426, 18.802], [4.918, 1.828, 22.786], [2.192, 8.702, 20.158], [6.356, 1.834, 24.31], [9.829, 1.757, 20.634], [6.928, 6.638, 19.376], [4.926, 8.822, 22.784], [7.834, 0.386, 16.99], [6.034, 10.578, 22.5], [0.722, 7.003, 15.003], [2.259, 3.575, 23.885], [6.041, 7.073, 22.486], [1.348, 3.426, 19.098], [5.615, 4.368, 11.066], [2.268, 1.76, 20.62], [9.948, 1.701, 14.586], [1.946, 0.255, 18.465], [4.485, 8.572, 13.87], [2.266, 8.949, 11.056], [8.237, 9.758, 13.983], [2.882, 7.999, 16.112], [10.431, 4.604, 15.093], [0.905, 8.699, 17.03], [0.986, 0.688, 16.097], [1.029, 2.656, 17.104], [0.867, 6.143, 18.675], [4.715, 10.07, 16.196], [4.45, 7.076, 18.527], [5.609, 7.259, 15.975], [10.312, 10.343, 11.951], [2.377, 10.421, 14.61]]}, "run_times": ["melt and quench of 2 cells with the learned potential PET-MAD, 64 runs (162 atoms): 2,714 to 6,648 s each on 4 vCPUs (AMD EPYC, Intel Xeon).", "r²SCAN relaxation, 126 runs (162 atoms): 126 to 1,139 s each on 16 vCPUs (AMD EPYC, Intel Xeon).", "HSE06 single point, 3 runs (162 atoms): 479 to 527 s each on 16 vCPUs (AMD EPYC)."]}